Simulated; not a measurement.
{"formula": "Tl3Pb2NpS6", "space_group": "C2/m", "property": "electric field gradients and quadrupole couplings", "method": {"name": "r²SCAN+rVV10", "program": "dft", "known_error": "In our tests on 74 crystals, none a known magnet or with a U, 83 quadrupole couplings lay typically 10% from the measured ones, but small ones can be far off, and in four salts with nearly degenerate d orbitals Fe's Mössbauer splittings were mostly 1.6 to 3 times too large."}, "notes": ["The gradients are for atoms at rest. Vzz is the tensor's principal value of largest size. A coupling is the size of eQVzz/h, for the isotope's tabulated quadrupole moment Q (Stone, IAEA, INDC(NDS)-0833, 2021). A site's number counts its element's sites in the structure's order.", "Spin–orbit coupling is left out, which can move the gradients at and beside Tl, Pb and Np. In our tests it moved some heavy elements' by next to nothing, and Bi's in Bi₂Se₃ by over half.", "We haven't compared a gradient at Tl1, Tl2 and Pb with measurement, so the known error doesn't cover it.", "The remaining notes are on the crystal's structure and ground state.", "A partly filled 5f shell has several states in r²SCAN, and a calculation can end in one that is up to 0.1 eV per atom above the lowest, with another gap and another ranking of the magnetic orders.", "The ground state's moments on neptunium are the spins alone, without the orbital moments that spin–orbit coupling brings. The real moments on neptunium, and their order, may be quite different, or they may vanish.", "r²SCAN puts the filled 5f levels of neptunium too high and the empty ones too low, so the real gap may be much wider than r²SCAN's.", "With spin–orbit coupling a gap in r²SCAN+rVV10 is usually too narrow, so it needn't be nearer the real one than the gap without.", "r²SCAN+rVV10 can choose the wrong magnetic order, or give one to a crystal that really has none."], "caution": "Some of these results are doubtful; see the notes after them.", "values": {"sites": {"Tl1": {"Vzz_1e21_V_per_m2": -10.2, "asymmetry": 0.93}, "Tl2": {"Vzz_1e21_V_per_m2": -5.95, "asymmetry": 0.32}, "Pb": {"Vzz_1e21_V_per_m2": -2.06, "asymmetry": 0.92}, "Np": {"Vzz_1e21_V_per_m2": null}, "S1": {"Vzz_1e21_V_per_m2": -2.52, "asymmetry": 0.17, "Vzz_axis": "at 13° to its shortest bond (to Np)", "isotope": "33S", "quadrupole_coupling_size_MHz": 4.23, "highest_NQR_line_MHz": 2.13}, "S2": {"Vzz_1e21_V_per_m2": -2.04, "asymmetry": 0.18, "isotope": "33S", "quadrupole_coupling_size_MHz": 3.43, "highest_NQR_line_MHz": 1.72}}}, "structure": {"cell": {"a": 7.261, "b": 12.418, "c": 7.58, "beta": 108.16}, "sites": [["Tl", "2a", 0, 0, 0], ["Tl", "4g", 0, 0.3285, 0], ["Pb", "4h", 0, 0.1643, 0.5], ["Np", "2d", 0, 0.5, 0.5], ["S", "4i", 0.2735, 0, 0.7205], ["S", "8j", 0.2166, 0.35, 0.7043]], "relaxed_in": "r²SCAN+rVV10", "starting_structure": "a calculated one from the Alexandria database"}, "ground_state": {"method": "r²SCAN+rVV10", "program": "dft", "energy_above_hull_meV_per_atom": 22, "magnetic_order": "antiferromagnetic"}, "notes_on_the_results": {"notes": ["In 10²¹ V/m², Vzz comes out as +5.26 (asymmetry 0.12) at Np. That isn't given as a value, since the f shell may be partly filled, and this calculation can't be relied on for which of its orbitals are filled.", "By Löwdin's projections, S1's p orbital along the axis of Vzz holds 1.54 electrons, and the two across it 1.52 each on average; S2's p orbital along the axis of Vzz holds 1.51 electrons, and the two across it 1.51 each on average. These counts move charge from anions to cations, so they compare only between sites with like neighbours, and to about 0.03 electron. In our tests an imbalance of under 0.2 electron followed the gradient poorly.", "The gradients are those of the magnetic state, whose order, uneven filling of the orbitals or slight distortion can give a site a gradient or an asymmetry that the structure's symmetry forbids. Where it makes a site's atoms differ, the largest is given. Vzz runs from −2.04 to −1.88 at S2. An NQR line leaves out the hyperfine field of that order, which would split it.", "Where the asymmetry is near 1, Vzz's sign and axis say little.", "The remaining notes are on the crystal's structure and ground state.", "In its magnetic order, a distortion shifts atoms by up to 0.02 Å, which is averaged out in the structure that is given."]}, "run_times": {"this_property": ["r²SCAN+rVV10 single point with electric field gradients (24 atoms, 90 k-points, spin-polarised): 5.9 min on 16 vCPUs (AMD EPYC).", "r²SCAN+rVV10 single point (24 atoms, 90 k-points, spin-polarised): 6.3 min on 16 vCPUs (AMD EPYC).", "Together these used 3.3 vCPU-hours."]}}